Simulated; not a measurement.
{"formula": "Ta3NbW2", "space_group": "P4/mmm", "property": "relaxed structure and formation energy", "method": {"name": "r²SCAN", "program": "dft", "known_error": "On alloys and other crystals with few anions or none in our tests, it missed measured formation enthalpies by 0.05 eV per atom and volumes by 1.5% on average. Its competing phases and elements may have used any of our builds. Put on one zero, their energies agreed within 0.13 meV per atom in nine of ten, but about one magnetic run in fifty ended in another state."}, "notes": ["A learned potential took the relaxation's first steps, and DFT finished it. No distortion of lower symmetry was looked for, except any that an order of spins or orbitals brings, so the crystal may be unstable against one.", "The values with spin–orbit coupling rest on a further run, with no atom moved. All the others leave it out.", "The hull is built from a list of measured and predicted phases of these elements, in the same method. Most of those were relaxed by a learned potential and then loosely by DFT, which in a few left the potential's cell as it was.", "In our tests the cohesive energies of 22 transition metals missed by 0.4 eV per atom on average, and a compound carries its elements' errors in proportion.", "The states at the Fermi level are averaged over about 0.1 eV.", "A label such as Ta1 counts that element's sites, in the structure's order.", "The formation energy is relative to bcc Ta, bcc Nb and bcc W.", "Our list of phases has no other structure of this formula, so none was compared."], "structure": {"cell": {"a": 3.24, "c": 9.843}, "sites": [["Ta", "1a", 0, 0, 0], ["Ta", "2g", 0, 0, 0.3247], ["Nb", "1d", 0.5, 0.5, 0.5], ["W", "2h", 0.5, 0.5, 0.1655]], "relaxed_in": "r²SCAN", "before_relaxation": {"source": "a calculated one from the Alexandria database", "space_group": "P4/mmm", "cell": {"a": 3.259, "c": 9.84}, "sites": [["Ta", "1a", 0, 0, 0], ["Ta", "2g", 0, 0, 0.326], ["Nb", "1d", 0.5, 0.5, 0.5], ["W", "2h", 0.5, 0.5, 0.1658]]}}, "values": {"formation_energy_eV_per_atom": -0.062, "energy_above_hull_meV_per_atom": 13, "cohesive_energy_eV_per_atom": 7.77, "band_gap_eV": 0.0, "states_at_fermi_level_per_eV_per_atom": 0.95, "unenhanced_sommerfeld_coefficient_mJ_per_K2_per_mol_of_atoms": 2.24, "density_g_per_cm3": 16.13, "volume_Å3_per_atom": 17.22, "magnetic_order": "none", "formation_energy_with_spin_orbit_eV_per_atom": -0.061, "band_gap_with_spin_orbit_eV": 0.0, "states_at_fermi_level_with_spin_orbit_per_eV_per_atom": 0.94, "dimensions_of_bonding": 3, "is_polar": false, "nearest_neighbours_Å": {"Ta–W": 2.78, "Ta–Nb": 2.87}, "neighbours": {"Ta1": "8 W at 2.81 Å and 6 Ta (2 at 3.20 and 4 at 3.24 Å)", "Ta2": "4 W at 2.78 Å, 4 Nb at 2.87 Å and 6 Ta (1 at 3.20, 4 at 3.24 and 1 at 3.45 Å)", "Nb": "8 Ta at 2.87 Å, 4 Nb at 3.24 Å and 2 W at 3.29 Å", "W": "8 Ta (4 at 2.78 and 4 at 2.81 Å), 5 W (4 at 3.24 and 1 at 3.26 Å) and 1 Nb at 3.29 Å"}, "lowest_mixture_of_other_formulas": [{"formula": "Ta2W", "space_group": "I4/mmm", "share_of_atoms": 0.5, "formation_energy_eV_per_atom": -0.079, "structure_is_from": "Alexandria"}, {"formula": "TaW", "space_group": "Imma", "share_of_atoms": 0.333, "formation_energy_eV_per_atom": -0.107, "structure_is_from": "OQMD"}, {"formula": "Nb", "share_of_atoms": 0.167}], "energy_above_that_mixture_meV_per_atom": 13}, "notes_on_the_results": {"notes": ["The relaxed crystal is itself among the listed phases, one from Alexandria.", "No lower state came from starting with parallel or opposed spins."]}, "run_times": {"relaxation_and_ground_state": ["The learned potential PET-MAD, first guess at the structure, which DFT may not use (6 atoms): 13 s on 4 vCPUs (AMD EPYC).", "r²SCAN single point, 20 runs: from 7 s (6 atoms, 324 k-points, light settings) to 31 s (12 atoms, 200 k-points, spin-polarised, light settings) on 4 vCPUs (AMD EPYC), summing to 4.5 min.", "r²SCAN relaxation (6 atoms, 384 k-points, 5 steps): 16 s on 4 vCPUs (AMD EPYC).", "r²SCAN relaxation (6 atoms, 864 k-points, 4 steps): 8 s on 16 vCPUs (AMD EPYC).", "r²SCAN single point with band energies (6 atoms, 432 k-points, bands at 205 k-points): 16 s on 4 vCPUs (AMD EPYC).", "r²SCAN single point with density of states (6 atoms, 243 k-points, 1,944-point k-mesh for the density of states): 13 s on 4 vCPUs (AMD EPYC).", "r²SCAN+SOC single point with density of states (6 atoms, 243 k-points, 1,944-point k-mesh for the density of states): 16 s on 16 vCPUs (AMD EPYC).", "Together these used 28 vCPU-minutes."]}}